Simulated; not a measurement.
{"material": "amorphous Co₇₃B₂₁Mo₆", "nominal_atomic_percent": {"B": 21.0, "Co": 73.0, "Mo": 6.0}, "how_its_cells_were_made": "The learned potential PET-OMat-S 1.0 cooled 4 melts of about 100 atoms (starting temperature 2500 to 2600 K) at 69 to 73 K/ps, with its pressure corrected to DFT's, to 45% of their starting temperature, and then to 300 K in a few ps. VASP, in r²SCAN at one k-point, with collinear spin from a ferromagnetic start, then relaxed each glass's atoms and volume at 0 K. So fast a quench leaves more disorder than a real glass has, and the composition may really crystallise or unmix.", "cell": "Number 1 of 4. One cell's values scatter about the glass's.", "atoms_in_the_cell": {"B": 21, "Co": 73, "Mo": 6}, "structure": {"method": "A learned potential's quench, relaxed in r²SCAN by VASP.", "cubic_cell_side_angstrom": 9.996, "positions_angstrom": {"B": [[8.93, 4.47, 0.48], [3.48, 7.59, 2.3], [0.08, 4.73, 5.53], [4.08, 2.89, 9.44], [9.36, 2.84, 8.11], [6.78, 0.4, 7.54], [7.84, 1.38, 4.86], [5.42, 7.38, 7.3], [4.22, 0.73, 4.03], [5.58, 4.76, 4.7], [9.49, 1.37, 7.1], [0.18, 0.49, 9.92], [4.81, 3.35, 7.8], [5.11, 5.37, 0.76], [8.64, 7.81, 6.56], [2.18, 4.1, 2.8], [6.83, 3.03, 2.1], [3.99, 9.72, 5.55], [2.07, 5.22, 9.88], [6.47, 8.35, 3.23], [1.74, 7.74, 7.39]], "Co": [[0.9, 3.39, 6.85], [1.84, 6.03, 1.91], [0.9, 4.07, 1.13], [2.98, 1.6, 5.58], [0.51, 8.52, 5.53], [8.01, 8.36, 4.52], [0.61, 0.33, 1.94], [8.59, 4.55, 6.96], [8.53, 4.09, 2.44], [9.34, 6.55, 4.94], [3.49, 6.56, 0.52], [6.36, 5.08, 8.33], [2.07, 1.85, 0.65], [4.14, 4.92, 8.93], [2.11, 9.75, 4.19], [2.77, 2.03, 2.99], [2.2, 3.46, 8.94], [5.83, 4.65, 2.67], [3.33, 3.79, 6.56], [5.43, 7.02, 1.99], [5.74, 9.65, 1.8], [7.08, 1.52, 0.76], [6.73, 2.87, 4.17], [7.75, 2.3, 6.8], [3.52, 7.35, 8.28], [0.52, 2.55, 2.87], [5.73, 7.03, 9.38], [1.77, 3.55, 4.68], [3.42, 7.76, 5.83], [2.18, 5.55, 7.75], [9.56, 8.64, 0.44], [9.45, 2.31, 0.57], [6.11, 3.91, 6.37], [1.19, 7.02, 9.39], [3.31, 0.02, 2.05], [4.3, 8.64, 0.37], [0.13, 4.64, 8.89], [8.41, 0.95, 8.79], [4.45, 1.04, 0.21], [9.24, 2.92, 4.9], [6.37, 0.35, 3.93], [8.31, 1.7, 2.75], [8.13, 9.43, 2.26], [7.16, 8.41, 7.78], [9.51, 0.21, 4.04], [4.53, 5.79, 6.4], [8.25, 9.97, 6.23], [4.43, 8.61, 3.72], [9.91, 7.92, 2.91], [3.44, 4.06, 1.23], [5.69, 3.44, 0.47], [1.88, 5.8, 5.51], [0.39, 5.14, 3.47], [2.32, 9.66, 6.9], [0.15, 6.45, 7.09], [7.81, 3.46, 9.14], [4.32, 3.18, 4.34], [5.91, 8.76, 5.72], [6.58, 9.58, 9.65], [7.74, 4.91, 4.66], [9.53, 6.26, 1.15], [0.77, 1.13, 5.67], [7.42, 7.77, 0.87], [2.01, 7.47, 3.87], [1.78, 8.29, 1.49], [5.94, 6.71, 4.37], [5.11, 1.97, 2.42], [7.06, 6.42, 6.42], [5.96, 1.95, 8.53], [7.81, 6.49, 2.87], [7.16, 5.38, 0.76], [0.93, 1.5, 8.41], [3.38, 1.67, 7.94]], "Mo": [[5.48, 1.47, 5.98], [2.22, 9.53, 9.41], [9.95, 9.03, 7.97], [8.46, 6.6, 8.85], [4.72, 9.51, 7.89], [3.68, 5.65, 3.71]]}}, "density": {"method": "The volume that VASP's r²SCAN gave after the learned potential's quench.", "known_error": "Against 31 measured amorphous metals it was 3% high on average, and its root-mean-square error in a change was 9%.", "g_per_cm3": 8.49}}